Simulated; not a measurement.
{"formula": "GeSe", "space_group": "Fm-3m", "property": "electron–phonon coupling and superconductivity", "method": {"name": "An attempt at harmonic phonons and their coupling to the electrons by linear response in r²SCAN, without spin–orbit coupling", "program": "dft", "known_error": "In our tests on 39 superconductors it gave 0.3 to 5.5 times the measured transition temperature, and typically 1.3 times, on 20 its λ was typically 1.5 times the value inferred from experiment, and a few metals that hardly superconduct, or don't, got transitions of up to 12 K."}, "notes": ["The remaining notes are on the crystal's structure and ground state.", "A real form can lie above another if it is made at high pressure or temperature. DFT can also misrank two forms, as r²SCAN puts rutile above anatase, and hcp Co above bcc."], "caution": "The crystal's structure or ground state is in some doubt; see the notes after the results.", "values": {"electron_phonon_coupling_lambda": null, "superconducting_temperature_K": null}, "structure": {"cell": {"a": 5.619}, "sites": [["Ge", "4a", 0, 0, 0], ["Se", "4b", 0.5, 0.5, 0.5]], "relaxed_in": "r²SCAN", "starting_structure": "a calculated one from the Materials Project"}, "ground_state": {"method": "r²SCAN", "program": "dft", "energy_above_hull_meV_per_atom": 100, "magnetic_order": "none"}, "notes_on_the_results": {"notes": ["No value is given. On its mesh of k-points, and without spin–orbit coupling, r²SCAN gives it a gap of about 0.4 eV, so the linear response wasn't started. The crystal may be a semiconductor, or a semimetal whose small pockets that mesh misses.", "The remaining notes are on the crystal's structure and ground state.", "Another structure of this formula, one from Alexandria in space group R-3m, whose strongest bonds, judged by their lengths, form layers, lies 97 meV per atom below the crystal.", "Another structure of this formula, a measured one (COD 1528768) in space group Pnma, whose strongest bonds, judged by their lengths, form layers, lies 64 meV per atom below the crystal.", "The ground state's bands, in r²SCAN, touch or overlap only slightly, and that functional can close a real gap."]}, "run_times": {"this_property": ["r²SCAN single point, 2 runs (2 atoms): 4 s (1,024 k-points) and 5 s (6×6×6 k-mesh) on 4 vCPUs (AMD EPYC).", "r²SCAN relaxation, 2 runs (2 atoms, 2 steps): 7 s (2,000 k-points) and 9 s (17×17×17 k-mesh) on 4 vCPUs (AMD EPYC).", "Together these used 1.7 vCPU-minutes."]}}